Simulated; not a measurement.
{"formula": "InTaI6", "space_group": "C2/m", "property": "optical response and colour of a metal", "method": {"name": "r²SCAN+rVV10", "program": "dft", "known_error": "In our tests on 21 metals, its reflectance near 633 nm missed the measured one by 4 percentage points in the median, but by 19 to 28 in copper, TiN and AuAl₂, and in an earlier test by 38 in VN."}, "notes": ["The spectrum is that of independent particles, without local fields or spin–orbit coupling. The free electrons' damping isn't calculated, but taken as 0.1 eV. The transitions between bands are smeared by 0.1 eV, and their lifetimes, which would smooth peaks and dips, are left out.", "A reflectance is a flat surface's at normal incidence, and the colour is that of its mirror reflection in daylight. They and ε are means over polarisations. The film is free-standing and has that mean ε, and the sunlight is AM1.5G. The sphere is far smaller than the wavelength, and a value for a range is a mean over photon energy.", "Local fields would change ε most for light polarised perpendicular to its layers."], "caution": "Some of these results are doubtful; see the notes after them.", "values": {"unscreened_plasma_energy_of_free_electrons_eV": null, "polarisation_of_plasmon_and_onset": "none, as they are those of the mean ε", "lowest_plasmon_eV": null, "interband_onset_eV": null, "reflectance_percent": {"450 nm": 29, "550 nm": 27, "633 nm": 28, "650 nm": 28}, "permittivity_at_633_nm": {"ε1": 8.5, "ε2": 6.8}, "interband_ε2": {"0.5 eV": 19, "0.75 eV": 5.0, "1 eV": 1.3, "1.25 eV": 0.56, "1.5 eV": 0.56, "2 eV": 7.0, "3 eV": 4.7, "5 eV": 4.3}, "colour_CIELAB": {"L*": 60, "a*": 1, "b*": -2, "C*": 2}, "sunlight_absorbed_by_an_opaque_piece_percent": 68, "daylight_through_a_10_nm_film_percent": 52, "width_of_hyperbolic_range_eV": 0.92, "absorption_of_a_small_sphere_in_water_um2_per_um3": {"400 to 700 nm": 15, "700 to 1350 nm": 8.6}, "mean_interband_ε2_from_800_to_2500_nm": 3.4}, "structure": {"cell": {"a": 7.529, "b": 12.04, "c": 7.398, "beta": 107.72}, "sites": [["In", "2a", 0, 0, 0], ["Ta", "2d", 0, 0.5, 0.5], ["I", "4i", 0.2621, 0, 0.7172], ["I", "8j", 0.213, 0.3374, 0.7299]], "relaxed_in": "r²SCAN+rVV10", "starting_structure": "a calculated one from the Alexandria database"}, "ground_state": {"method": "r²SCAN+rVV10", "program": "dft", "energy_above_hull_meV_per_atom": 78, "magnetic_order": "none"}, "notes_on_the_results": {"notes": ["In this method it is a semimetal, whose few free carriers depend on how the Fermi level is smeared. Their plasma energy comes out about 0.4 eV (0.7 at 51° from a, 0.2 at 34° from c and 0.1 along b), which is too rough to count as a value, and the plasmon gets none either.", "Up to 8 eV, the mean ε₂ of the transitions between bands has local peaks of 7.0 at 2.6 eV, 5.4 at 4.5 eV and 5.1 at 6.0 eV. It is already over 1 at 0.3 eV, the lowest energy that is looked at, so no onset is given. But it falls under 1 higher up. Counting only energies below 5 eV, it stays there longest from 1.06 eV, and that stretch ends at 1.59 eV.", "At 633 nm, by axis, ε is 3.5 + 2.5i at 49° from c, 9.2 + 4.6i along b and 13 + 13i at 31° from a. Depending on the polarisation, the reflectance runs from 14 to 42%, a contrast of 28 points.", "Between 0.5 and 5 eV, a small sphere of it in water absorbs with its most prominent peak at 1.28 eV, where its cross-section for each volume is 52 μm² per μm³ and ε is −3.5 + 0.88i for the polarisation that absorbs most. The sphere's plasmon needs ε₁ near −3.5 and a small ε₂.", "From 0.52 eV to 1.44 eV the crystal is hyperbolic: ε₁ is negative for one polarisation and positive for another, and in both larger in size than ε₂. The loss matters least at 1.16 eV, where ε is −6.2 + 1.4i at 53° from c and 7.6 + 0.12i along b. Its lower end is set by the negative ε₁, and just beyond it ε is −51 + 51i at 53° from a. Its upper end is set by the negative ε₁, and just beyond it ε is −0.60 + 0.63i at 52° from c.", "The remaining notes are on the crystal's structure and ground state.", "The ground state's bands, in r²SCAN+rVV10, touch or overlap only slightly, and that functional can close a real gap.", "Spin–orbit coupling takes the ground state's density of states at the Fermi level from 0.04 to 0.06 per eV per atom."]}, "run_times": {"this_property": ["r²SCAN+rVV10 single point with independent-particle optics (8 atoms, 192 k-points, 96-point k-mesh for the optics, 154 bands, k·p interpolation between the k-points): 28 s on 16 vCPUs (Intel Xeon)."]}}